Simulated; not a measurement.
{"formula": "YAsS", "space_group": "Pnma", "property": "shifts of the vibrations at Γ with pressure", "method": {"name": "harmonic modes at Γ, from force constants by perturbation theory in r²SCAN, in cells with 2% less and more volume, with the shape and atoms relaxed", "program": "The DFT code, with our own scripts for the modes and their slopes", "known_error": "In our only test on a metal, Sb, the slope was nearly twice the measured one, while in 14 insulators without moments, half of 62 measured slopes, all under 10 cm⁻¹ per GPa, were met within 0.4."}, "notes": ["A Grüneisen parameter is −d ln ν/d ln V, and a slope is that times the frequency over the bulk modulus, both at zero pressure and 0 K.", "In our tests, two codes' Grüneisen parameters differed by up to 0.15 for lines above 170 cm⁻¹, and mostly by up to 0.4 for those from 90 to 150, and none under 90 was compared. For a line near 90 cm⁻¹ that pressure softens fast, they were −5.9 and −4.4.", "In our tests on 20 non-magnetic metals in r²SCAN, 1.5 times the k-points along each axis changed the highest line's Grüneisen parameter by 3% or less in 18, and by 10 and 14% in the other two.", "The k-points can move a metal's low modes far: in our tests a denser mesh raised one by half in one metal, and made a large imaginary one real in another."], "caution": "Some of these results are doubtful; see the notes after them.", "values": {"highest_mode_slope_cm-1_per_GPa": 2.7, "highest_mode_gruneisen_parameter": 0.82, "least_gruneisen_parameter_of_modes_from_50_cm-1": null, "modes": [{"frequency_cm-1": 52, "symmetry": "Au", "allowed_in": "neither Raman nor infrared", "gruneisen_parameter": 1.2, "slope_cm-1_per_GPa": 0.7, "kinetic_energy_and_motion": "As 75%, Y 22%"}, {"frequency_cm-1": 53, "symmetry": "B3u", "allowed_in": "infrared", "gruneisen_parameter": 1.2, "slope_cm-1_per_GPa": 0.7, "kinetic_energy_and_motion": "As 73%, Y 24%"}, {"frequency_cm-1": 56, "symmetry": "B3g", "allowed_in": "Raman", "gruneisen_parameter": 1.6, "slope_cm-1_per_GPa": 1.0, "kinetic_energy_and_motion": "Y 73%, S 26%"}, {"frequency_cm-1": 56, "symmetry": "Ag", "allowed_in": "Raman", "gruneisen_parameter": 2.4, "slope_cm-1_per_GPa": 1.6, "kinetic_energy_and_motion": "Y 72%, S 27%"}, {"frequency_cm-1": 88, "symmetry": "B2u", "allowed_in": "infrared", "gruneisen_parameter": 2.2, "slope_cm-1_per_GPa": 2.2, "kinetic_energy_and_motion": "As 62%, Y 28%"}, {"frequency_cm-1": 91, "symmetry": "B1g", "allowed_in": "Raman", "gruneisen_parameter": 0.2, "slope_cm-1_per_GPa": 0.2, "kinetic_energy_and_motion": "Y 80%"}, {"frequency_cm-1": 91, "symmetry": "B1u", "allowed_in": "infrared", "gruneisen_parameter": 2.2, "slope_cm-1_per_GPa": 2.3, "kinetic_energy_and_motion": "As 64%, Y 27%"}, {"frequency_cm-1": 95, "symmetry": "B2g", "allowed_in": "Raman", "gruneisen_parameter": 1.5, "slope_cm-1_per_GPa": 1.6, "kinetic_energy_and_motion": "Y 86%"}, {"frequency_cm-1": 95, "symmetry": "B1u", "allowed_in": "infrared", "gruneisen_parameter": 1.7, "slope_cm-1_per_GPa": 1.8, "kinetic_energy_and_motion": "As 61%, Y 36%"}, {"frequency_cm-1": 103, "symmetry": "Au", "allowed_in": "neither Raman nor infrared", "gruneisen_parameter": 1.8, "slope_cm-1_per_GPa": 2.1, "kinetic_energy_and_motion": "Y 67%, As 25%"}, {"frequency_cm-1": 108, "symmetry": "B3u", "allowed_in": "infrared", "gruneisen_parameter": 1.9, "slope_cm-1_per_GPa": 2.3, "kinetic_energy_and_motion": "Y 65%, As 28%"}, {"frequency_cm-1": 114, "symmetry": "B3g", "allowed_in": "Raman", "gruneisen_parameter": null, "slope_cm-1_per_GPa": null, "kinetic_energy_and_motion": "As 99%; stretches As–As"}, {"frequency_cm-1": 118, "symmetry": "B1g", "allowed_in": "Raman", "gruneisen_parameter": -0.8, "slope_cm-1_per_GPa": -1.1, "kinetic_energy_and_motion": "As 89%; stretches As–As"}, {"frequency_cm-1": 118, "symmetry": "B2g", "allowed_in": "Raman", "gruneisen_parameter": 1.5, "slope_cm-1_per_GPa": 2.0, "kinetic_energy_and_motion": "Y 71%, S 27%"}, {"frequency_cm-1": 134, "symmetry": "Ag", "allowed_in": "Raman", "gruneisen_parameter": 1.4, "slope_cm-1_per_GPa": 2.1, "kinetic_energy_and_motion": "As 99%"}, {"frequency_cm-1": 135, "symmetry": "B2g", "allowed_in": "Raman", "gruneisen_parameter": 1.3, "slope_cm-1_per_GPa": 2.0, "kinetic_energy_and_motion": "As 95%"}, {"frequency_cm-1": 169, "symmetry": "B3u", "allowed_in": "infrared", "gruneisen_parameter": 2.4, "slope_cm-1_per_GPa": 4.5, "kinetic_energy_and_motion": "As 58%, Y 41%"}, {"frequency_cm-1": 175, "symmetry": "Ag", "allowed_in": "Raman", "gruneisen_parameter": 1.68, "slope_cm-1_per_GPa": 3.3, "kinetic_energy_and_motion": "Y 98%"}, {"frequency_cm-1": 199, "symmetry": "Ag", "allowed_in": "Raman", "gruneisen_parameter": -0.24, "slope_cm-1_per_GPa": -0.6, "kinetic_energy_and_motion": "As 96%; stretches As–As"}, {"frequency_cm-1": 200, "symmetry": "B2g", "allowed_in": "Raman", "gruneisen_parameter": -0.29, "slope_cm-1_per_GPa": -0.7, "kinetic_energy_and_motion": "As 99%; stretches As–As"}, {"frequency_cm-1": 204, "symmetry": "B1u", "allowed_in": "infrared", "gruneisen_parameter": 1.62, "slope_cm-1_per_GPa": 3.8, "kinetic_energy_and_motion": "Y 64%, As 35%"}, {"frequency_cm-1": 232, "symmetry": "B1u", "allowed_in": "infrared", "gruneisen_parameter": 2.3, "slope_cm-1_per_GPa": 6.0, "kinetic_energy_and_motion": "S 72%, Y 28%"}, {"frequency_cm-1": 233, "symmetry": "B2u", "allowed_in": "infrared", "gruneisen_parameter": 2.21, "slope_cm-1_per_GPa": 5.8, "kinetic_energy_and_motion": "S 74%, Y 26%"}, {"frequency_cm-1": 233, "symmetry": "Ag", "allowed_in": "Raman", "gruneisen_parameter": 2.26, "slope_cm-1_per_GPa": 6.0, "kinetic_energy_and_motion": "S 70%, Y 27%"}, {"frequency_cm-1": 233, "symmetry": "B3g", "allowed_in": "Raman", "gruneisen_parameter": 2.21, "slope_cm-1_per_GPa": 5.8, "kinetic_energy_and_motion": "S 73%, Y 26%"}, {"frequency_cm-1": 241, "symmetry": "B3u", "allowed_in": "infrared", "gruneisen_parameter": 1.41, "slope_cm-1_per_GPa": 3.8, "kinetic_energy_and_motion": "S 83%"}, {"frequency_cm-1": 256, "symmetry": "B1u", "allowed_in": "infrared", "gruneisen_parameter": 1.13, "slope_cm-1_per_GPa": 3.3, "kinetic_energy_and_motion": "S 99%"}, {"frequency_cm-1": 260, "symmetry": "Ag", "allowed_in": "Raman", "gruneisen_parameter": 1.07, "slope_cm-1_per_GPa": 3.2, "kinetic_energy_and_motion": "S 99%"}, {"frequency_cm-1": 267, "symmetry": "Au", "allowed_in": "neither Raman nor infrared", "gruneisen_parameter": 1.8, "slope_cm-1_per_GPa": 5.5, "kinetic_energy_and_motion": "S 88%"}, {"frequency_cm-1": 268, "symmetry": "B1g", "allowed_in": "Raman", "gruneisen_parameter": 1.8, "slope_cm-1_per_GPa": 5.5, "kinetic_energy_and_motion": "S 88%"}, {"frequency_cm-1": 268, "symmetry": "B3u", "allowed_in": "infrared", "gruneisen_parameter": 1.81, "slope_cm-1_per_GPa": 5.5, "kinetic_energy_and_motion": "S 89%"}, {"frequency_cm-1": 269, "symmetry": "B2g", "allowed_in": "Raman", "gruneisen_parameter": 1.81, "slope_cm-1_per_GPa": 5.5, "kinetic_energy_and_motion": "S 88%"}, {"frequency_cm-1": 290, "symmetry": "B2g", "allowed_in": "Raman", "gruneisen_parameter": 0.82, "slope_cm-1_per_GPa": 2.7, "kinetic_energy_and_motion": "S 72%, Y 28%"}], "bulk_modulus_GPa": 88, "percent_change_of_axes_for_1_percent_of_volume": {"a": 0.37, "b": 0.29, "c": 0.34}}, "structure": {"cell": {"a": 17.017, "b": 3.816, "c": 3.847}, "sites": [["Y", "4c", 0.1457, 0.25, 0.2354], ["As", "4c", 0.0013, 0.25, 0.7179], ["S", "4c", 0.313, 0.25, 0.2379]], "relaxed_in": "r²SCAN", "starting_structure": "a calculated one from the Open Quantum Materials Database"}, "ground_state": {"method": "r²SCAN", "program": "dft", "energy_above_hull_meV_per_atom": 0, "magnetic_order": "none"}, "notes_on_the_results": {"notes": ["The line at 114 cm⁻¹ moves too unevenly on the two sides to have a single slope. Squeezing and stretching give Grüneisen parameters of −2.80 and −1.26. Any other figure for such a line is the mean of the two sides', and counts as no value.", "If it's really a metal, free electrons largely hide the infrared lines.", "A separate calculation of its harmonic spectrum, by frozen waves, found no imaginary mode at its own wavevectors.", "The remaining notes are on the crystal's structure and ground state.", "The ground state's bands, in r²SCAN, touch or overlap only slightly, and that functional can close a real gap."]}, "run_times": {"this_property": ["r²SCAN relaxation in a fixed cell, 6 runs (12 atoms, 160 k-points): from 9 s (1 step) to 30 s (4 steps) on 16 vCPUs (Intel Xeon), summing to 95 s.", "r²SCAN DFPT Γ-point phonons with their ground state, 3 runs (12 atoms, 324 k-points): 18 to 26 min each on 16 vCPUs (Intel Xeon), summing to 63 min.", "Together these used 17 vCPU-hours."]}}